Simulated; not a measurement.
{"formula": "BaIrTeO6", "space_group": "P312", "property": "electronic permittivity and Born charges", "method": {"name": "HSE06 perturbation theory, with the ions held, on the structure from r²SCAN, in its magnetic order and averaged over that order's domains", "program": "dft", "known_error": "In our tests of HSE06 on 15 magnetic insulators, beside four in which it gave no value or didn't finish, the electronic permittivity was typically 6% from the measured one, and no crystal's mean error was much over 10%, except in two compounds of Eu, whose values were 20 and 51% too high, but no tested crystal had a moment on a 4d or 5d metal."}, "notes": ["The indices and the reflectance, at normal incidence, hold well below the gap and above the vibrations, and the polarisability is by Clausius and Mossotti's relation. A single permittivity is a mean over directions, and the single index and the reflectance follow from the mean electronic permittivity. The principal indices are listed lowest first, and the birefringence is their spread.", "Tensors have x along a and y in the plane of a and b, and a Born tensor is that of the atom at its site's listed position, with a row for each direction of the field.", "The structure's stability wasn't tested in HSE06.", "The values leave out spin–orbit coupling.", "The remaining notes are on the crystal's structure and ground state.", "The magnetic orders were compared without spin–orbit coupling, which is strong on Ir, and can change which is lowest.", "r²SCAN can choose the wrong magnetic order, or give one to a crystal that really has none."], "caution": "Some of these results are doubtful; see the notes after them.", "structure": {"cell": {"a": 5.282, "c": 5.788}, "sites": [["Ba", "1a", 0, 0, 0], ["Ir", "1d", "1/3", "2/3", 0.5], ["Te", "1f", "2/3", "1/3", 0.5], ["O", "6l", 0.3815, 0.0069, 0.6884]], "relaxed_in": "r²SCAN", "starting_structure": "a calculated one from the Alexandria database"}, "values": {"electronic_permittivity": 3.9, "refractive_index": 1.98, "principal_refractive_indices": [1.743, 2.083, 2.083], "birefringence": 0.34, "reflectance_below_the_gap": 0.108, "electronic_polarisability_Å3_per_formula_unit": 16.4, "electronic_permittivity_tensor": [[4.34, 0, 0], [0, 4.34, 0], [0, 0, 3.04]], "born_charges_e": [{"site": "Ba", "mean": 2.94, "tensor": [[2.52, 0, 0], [0, 2.52, 0], [0, 0, 3.78]]}, {"site": "Ir", "mean": 2.97, "tensor": [[3.55, 0, 0], [0, 3.55, 0], [0, 0, 1.8]]}, {"site": "Te", "mean": 4.76, "tensor": [[5.88, 0, 0], [0, 5.88, 0], [0, 0, 2.54]]}, {"site": "O", "mean": -1.78, "tensor": [[-1.46, 0.46, 0.53], [0.09, -2.52, -0.31], [0.53, -0.16, -1.35]]}]}, "ground_state": {"method": "r²SCAN", "program": "dft", "energy_above_hull_meV_per_atom": 25, "magnetic_order": "ferromagnetic", "kind_of_order_is_decided_in_this_method": false}, "notes_on_the_results": {"notes": ["Where the gap without exact exchange is narrow or closed, as it is here, HSE06's electronic permittivity can be far off.", "The remaining notes are on the crystal's structure and ground state.", "The magnetic order is undecided, since an order that lay near or below parallel spins in rougher runs has no final run on this structure.", "A distortion to a lower symmetry strains the crystal by up to 0.9% and shifts atoms by up to 0.07 Å, which is averaged out in the structure that is given.", "Without a U, the gap in r²SCAN of a compound with moments on an open d shell can be several times too narrow."]}, "run_times": {"this_property": ["HSE06 single point (18 atoms, 36 k-points, spin-polarised): 2.6 min on 16 vCPUs (Intel Xeon).", "HSE06 DFPT permittivity and Born charges with their ground state (18 atoms, 36 k-points, further k-points of its own for the field's response, spin-polarised): 19 min on 32 vCPUs (Intel Xeon).", "Together these used 11 vCPU-hours."]}}